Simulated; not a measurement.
{"formula": "Sr2PdScO6", "space_group": "P2_1/c", "property": "a calculation that gave no result", "of": {"calculation": "the phonons' Boltzmann equation", "settings": {"functional": "r2SCAN", "temperature": 300, "grain": 100}}, "method": {"name": "the phonons' Boltzmann equation, for the crystal as relaxed in r²SCAN", "program": "dft"}, "notes": ["The remaining notes are on the crystal's structure and ground state.", "Without a U, r²SCAN can turn an insulating oxide or halide with moments into a metal.", "r²SCAN can give a metal moments that are too large, or that the real one lacks, and can choose the wrong order."], "structure": {"cell": {"a": 5.65, "b": 5.626, "c": 9.758, "beta": 125.28}, "sites": [["Sr", "4e", 0.2469, 0.0176, 0.7497], ["Pd", "2a", 0, 0, 0], ["Sc", "2d", 0.5, 0, 0.5], ["O", "4e", 0.1932, 0.2314, 0.4741], ["O", "4e", 0.2412, 0.7203, 0.4738], ["O", "4e", 0.294, 0.0049, 0.2439]], "relaxed_in": "r²SCAN", "starting_structure": "a calculated one from the Alexandria database"}, "ground_state": {"method": "r²SCAN", "program": "dft", "energy_above_hull_meV_per_atom": 7, "magnetic_order": "ferromagnetic"}, "notes_on_the_results": {"notes": ["The conductivity isn't settled, since in 1 of the first 2 pairs of displaced supercells the electrons settled with other magnetic moments than the crystal's at rest. The supercells have other k-points and another smearing than the ground state, which can change a metal's moments too."]}, "run_times": {"this_calculation": ["Drawing of randomly displaced supercells: 3 s on 4 vCPUs (AMD EPYC).", "r²SCAN single point, 4 runs (spin-polarised): from 51 s (60 atoms, 3×3×3 k-mesh) to 2.1 min (100 atoms, 18 k-points) on 16 vCPUs (AMD EPYC), summing to 5.9 min.", "Together these used 94 vCPU-minutes."]}}